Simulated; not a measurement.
{"formula": "KF", "space_group": "Fm-3m", "property": "the electronic and static permittivities, Born charges and optical vibrations at Γ", "method": {"name": "the dielectric response, starting from the crystal as relaxed in r²SCAN+rVV10", "program": "our DFT code", "run_in": "r²SCAN+rVV10", "as_run": ["Our DFT code calculated the response to a field by perturbation theory in r²SCAN, and the vibrations at Γ from displacements in r²SCAN+rVV10, for the relaxed crystal."], "by_quantity": ["birefringence: r²SCAN, of the electrons alone, at long wavelengths; in size", "electronic permittivity: r²SCAN", "refractive index: r²SCAN, of the electrons alone, at long wavelengths"], "in_general": "Perturbation theory gives the electronic permittivity and, except in most magnets, the Born charges. Where it can't take the ground state's functional, another stands in. Harmonic vibrations give the ions' part. Against measurements, r²SCAN's electronic permittivity was typically 5% off (HSE06's 2%), at worst 31% high or 66% low, and the top frequency 3%. Across 120 crystals, r²SCAN's static permittivity was typically 4% off below 20, and 21% above. Our DFT code gives the electrons' response and force constants. A repeat uses VASP. Our own scripts take slopes where runs give only forces or Berry phases, impose symmetry and sum rules, find the modes, and apply Gonze and Lee's formulas."}, "notes": ["Our DFT code calculated the response to a field by perturbation theory in r²SCAN, and the vibrations at Γ from displacements in r²SCAN+rVV10, for the relaxed crystal."], "structure": {"cell": {"a": 5.28}, "sites": [["K", "4a", 0, 0, 0], ["F", "4b", 0.5, 0.5, 0.5]], "relaxed_in": "r²SCAN+rVV10", "starting_structure": "a measured one from the Crystallography Open Database"}, "values": {"electronic_permittivity": "1.95 (in r²SCAN)", "static_permittivity": 5.2, "refractive_index": "1.396 (in r²SCAN)", "birefringence": "0 (in r²SCAN)", "lowest_optical_vibration_at_Γ_in_cm⁻¹": 204, "highest_vibration_at_Γ_without_the_longitudinal_shift_in_cm⁻¹": 204, "highest_vibration_at_Γ_with_the_longitudinal_shift_in_cm⁻¹": 333}, "notes_on_the_results": {"notes": ["Electronic permittivity ε∞, with the ions held: 1.95. Well below the gap and above the vibrations, the mean gives a refractive index of 1.396.", "Born charges in e, as means over directions: K +1.13, F −1.13.", "Static permittivity, with the ions free and the cell held: 5.17. The ions' part comes from the vibration at 204 cm⁻¹, whose kinetic energy is 67% F and 33% K.", "Optical vibrations at Γ, without the longitudinal shift, in cm⁻¹: 204* (×3). Those marked * are infrared-active. With the field that a long polar wave brings, the highest frequency in any direction is 333 cm⁻¹."]}, "run_times": {"this_calculation": ["Our DFT code, r²SCAN+rVV10 finite-difference Γ-point phonons with their ground state (2 atoms, 6×6×6 k-mesh): 16 s on 4 vCPUs (Intel Xeon).", "Our DFT code, r²SCAN DFPT permittivity and Born charges with their ground state (2 atoms, 6×6×6 k-mesh): 2 s on 4 vCPUs (Intel Xeon).", "Together these used 72 vCPU-seconds."]}}